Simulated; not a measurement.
{"formula": "ZrO2", "space_group": "Pbca", "property": "point defect", "of": {"defect": "Cl on O's site", "site": ["O", "8c", 0.1277, 0.7104, 0.3742]}, "method": {"name": "r²SCAN supercell at one k-point, searched from several starting structures in PBEsol, relaxed in VASP, given its energies by single points in our DFT code, corrected for its size, and set against HSE06's band edges", "program": "VASP 6.6.1 for the supercells' structures, with our DFT code for their energies, our DFT code for the band edges and the permittivity, and pydefect 0.10.1 for the correction", "known_error": "Twenty donors' levels were 0.15 eV from measured ones on average, but the seven deeper than 0.1 eV were 0.4 off and the worst 1.4; formation energies were 0.5 eV off for Schottky and Frenkel pairs, nearly all in halides, and a like calculation of neutral oxygen vacancies was 0.8 eV off. All those tests but the oxygen vacancies' had VASP's energies for the supercells, and not our DFT code's. The cells weren't relaxed again in our DFT code, which would usually change the energies only slightly. A capture's relaxation and emission peak are more sensitive to that."}, "notes": ["Charges from +1 to −1 were calculated, in a supercell of 96 atoms whose images lie 10.5 Å apart. There, at one mean-value k-point, away from Γ, VASP relaxed eleven defect structures with PBEsol, and then, with r²SCAN, the best at each charge that the defect held. A relaxation stops, often at its first step in the second functional, once it is predicted to gain under 4 meV more in the first or 8 meV in the second, and that gain is counted. One that runs out of steps may have up to 50 meV left. The size correction (after Kumagai and Oba) uses a static permittivity of 22 to 28 by axis. Of two sites it is on the one that is lowest at a charge of +1, by 0.96 eV in PBEsol. Its other charges were started only there, and on another site its levels may differ.", "The remaining notes are on the crystal's structure and ground state.", "The gap in r²SCAN is typically 20 to 30% too narrow, by our tests."], "caution": "Some of these results are doubtful; see the notes after them.", "structure": {"cell": {"a": 5.099, "b": 10.092, "c": 5.27}, "sites": [["Zr", "8c", 0.247, 0.1156, 0.0342], ["O", "8c", 0.0021, 0.0222, 0.7388], ["O", "8c", 0.1277, 0.7104, 0.3742]], "relaxed_in": "r²SCAN", "starting_structure": "a calculated one from the Materials Project"}, "values": {"host_band_gap_eV": 5.38, "stable_charges": [1, 0], "further_charges_may_be_stable": true, "transition_levels": [{"charges": "+1/0", "above_valence_band_eV": 4.77, "below_conduction_band_eV": 0.61, "kind": "electron localised at the defect"}], "formation_energy_with_fermi_level_at_valence_band_top_eV": {"+1": -2.12, "0": 2.65}, "formation_energy_with_fermi_level_in_mid_gap_eV": 0.57, "growth_for_these_energies": {"favours_the_defect": "most", "chemical_potentials_from_elements_at_0_K_eV": {"Cl": -2.73, "O": -5.38}, "in_equilibrium_with": ["solid ZrCl₂ from the Materials Project"]}, "unpaired_electrons": {"+1": 0, "0": 1}, "capture_of_a_carrier": {"charge_before": 0, "captures": "hole", "zero_phonon_line_eV": 4.77, "relaxation_energy_eV": 0.76, "mean_phonon_energy_meV": 66, "huang_rhys_factor": 11.6, "classical_barrier_to_nonradiative_capture_eV": 5.3, "emission_peak_if_radiative_eV": 4.01, "emission_width_at_300_K_eV": 0.57}}, "ground_state": {"method": "r²SCAN", "program": "our DFT code", "energy_above_hull_meV_per_atom": 13, "magnetic_order": "none"}, "notes_on_the_results": {"notes": ["Aligned by the mean electrostatic potential, HSE06's valence-band top lies 0.73 eV below r²SCAN's, and its conduction-band bottom 0.37 eV above r²SCAN's, whose gap is 4.27 eV with the supercell's settings. Unless it is said below, a deep level stays put while those edges move, so its depth changes by that edge's shift.", "The formation energies and levels are from single points in our DFT code with r²SCAN, at the same k-point, on the structures that VASP relaxed: the perfect cell's and the defect's at a charge of +1, and also as the trapped electron distorts it. The elements' energies are our DFT code's too, as the chemical potentials are. The structures, the spins, the orbitals that decide which states count and the relaxation that follows a capture are VASP's. So are r²SCAN's own gap and band edges above, and the energy by which the perfect crystal traps a carrier, which therefore compares only roughly with the energies here.", "At the level (+1/0) the electron is localised on a pair of Zr that were 3.23 Å apart. Its energy is taken from the orbital that it fills, in the distorted cell with that orbital empty, since r²SCAN would spread it out, and moves with the conduction-band bottom from r²SCAN to HSE06. It isn't known whether the defect can turn negative, since no starting structure put a second electron into the first one's distortion.", "At a charge of +1, it has 3 Zr at 2.40 to 2.54 Å and 6 O at 2.59 to 2.90 Å, where O had 3 Zr at 2.05 to 2.19 Å and 6 O at 2.54 to 2.98 Å, and lies 0.3 Å off the site. At a charge of 0 the defect has the localised electron. It is shared by two Zr, which close from 3.23 to 3.05 Å and hold 49% and 20% of its orbital.", "At a charge of 0 the defect can capture a hole from the valence-band top, which frees 4.77 eV. The atoms then move, by 1.7 amu^½ Å in mass-weighted distance, and give 0.76 eV to phonons, so the emission peaks at 4.01 eV. Of that relaxation, 0.24 eV is the correction for the cell's size, mostly for the ions' polarisation beyond it. The motion and its forces are only those within the cell. By the forces that set off that motion, the phonons' mean energy is 66 meV, and so the Huang–Rhys factor is 12. That makes the band 0.53 eV wide at half its height in the cold, and 0.57 eV at 300 K. The two states' parabolas cross 5.3 eV up, which is the classical barrier to capture without light. Any error in HSE06's gap passes into these energies. Stiff modes rule the phonons' mean energy, so the Huang–Rhys factor is a lower bound. The hole is taken from its band's edge, though by this method it first traps itself in this crystal, by 0.59 eV, which would lower the zero-phonon line by as much. In our tests in GaN, this method's emission peaks were 0.15 to 0.9 eV too low.", "At a charge of −1 the extra electrons spread widely from each of the search's usual starting structures that settled in PBEsol, whose conduction band lies too low. So four distorted starting structures were relaxed again at a k-point where that band lies 0.28 eV higher. None gave a settled structure with those electrons localised in the gap. A DX centre isn't ruled out.", "Whether the perfect crystal traps an electron as deeply isn't known.", "Cl₂ and O₂ are taken as no richer than at 1000 K and 1 bar, and all else is at 0 K. With the Fermi level less than 2.12 eV above the valence-band top its energy is below zero, so it would form until it had pushed the Fermi level back. The supercell's shape and volume were held, and the strain around this Cl reaches its images, so the formation energies may be too high or too low.", "Only the nearest neighbours are listed, so longer bonds may be left out. HSE06 often makes so wide a gap too narrow, by a few tenths of an eV or, in the widest, by over 2 eV, so levels may lie further from one edge or both than is given, and one just inside the true gap may be missed. The edges' error also passes into the formation energies of charged states, and of those with a shallow or localised carrier.", "The remaining notes are on the crystal's structure and ground state.", "The crystal lies 13 meV per atom above another structure of this formula, a measured one (COD 2300296) in space group P2_1/c."]}, "run_times": {"this_property": ["Our DFT code, r²SCAN single point (24 atoms, 48 k-points): 15 s on 4 vCPUs (AMD EPYC).", "Our DFT code, HSE06 single point with band energies (24 atoms, 18 k-points, bands at 3 k-points): 66 s on 16 vCPUs (AMD EPYC).", "Our DFT code, r²SCAN single point with band energies (24 atoms, 64 k-points, bands at 4 k-points): 18 s on 4 vCPUs (AMD EPYC).", "Our DFT code, r²SCAN DFPT Γ-point phonons, permittivity and Born charges with their ground state (24 atoms, 48 k-points, further k-points of its own for the field's response): 71 s on 16 vCPUs (AMD EPYC).", "pydefect, finite-size charge corrections, 15 runs: 2 to 3 s each on 4 vCPUs (AMD EPYC), summing to 33 s.", "Our DFT code, r²SCAN single point, 3 runs (96 atoms, 1 k-point): from 24 s (charged cell) to 53 s on 4 vCPUs (Intel Xeon), summing to 1.8 min.", "Our DFT code, r²SCAN single point with band energies (24 atoms, 64 k-points, bands at 14 k-points): 23 s on 4 vCPUs (Intel Xeon).", "Its runs, timed or not, include those on the perfect crystal, and any on an element, but not those behind its hull of competing phases."]}}